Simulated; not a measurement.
{"formula": "MnPaAsO6", "space_group": "P-31c", "property": "band gap", "method": {"name": "HSE06, without phonons or spin–orbit coupling, but for the values that name the coupling", "program": "dft", "known_error": "We have no test on such salts of divalent manganese, and in our tests on ten ionic halides without moments, to which it gave 4 to 6 eV, HSE06 was 1.1 to 2.6 eV narrower than the measured band gap."}, "notes": ["Excitations within a partly filled d shell can absorb light far below this gap.", "That is with the moments along c, and is only an estimate, since a magnet's band edges may be other states in the two methods.", "The remaining notes are on the crystal's structure and ground state.", "Few compounds of Pa have been made, so a missing competing phase is likelier than usual.", "r²SCAN+U can choose the wrong magnetic order, or give one to a crystal that really has none."], "values": {"band_gap_eV": 4.07, "gap_type": "direct", "valence_top_at": "L", "conduction_bottom_at": "L", "least_direct_gap_eV": 4.07, "band_gap_with_spin_orbit_eV": 3.99, "sizes_of_the_largest_moments_within_atomic_spheres_μB": {"Mn": 4.36}}, "structure": {"cell": {"a": 5.351, "c": 8.886}, "sites": [["Mn", "2b", 0, 0, 0], ["Pa", "2c", "1/3", "2/3", 0.25], ["As", "2d", "2/3", "1/3", 0.25], ["O", "12i", 0.0484, 0.3779, 0.6343]], "relaxed_in": "r²SCAN+U (U = 1.7 eV on Mn)", "starting_structure": "a calculated one from the Alexandria database"}, "ground_state": {"method": "r²SCAN+U", "program": "dft", "energy_above_hull_meV_per_atom": 198, "band_gap_eV": 2.8, "band_gap_with_spin_orbit_eV": 2.72, "magnetic_order": "antiferromagnetic"}, "notes_on_the_results": {"notes": ["The gap with spin–orbit coupling is HSE06's, less the 0.08 eV that the coupling takes from the gap in r²SCAN+U on this structure."]}, "run_times": {"this_property": ["HSE06 single point with band energies (18 atoms, 48 k-points, bands at 2 k-points, spin-polarised): 99 s on 16 vCPUs (AMD EPYC)."]}}